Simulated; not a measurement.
{"formula": "Cu2FeSn3S8", "space_group": "R-3m", "property": "dielectric response", "method": {"name": "r²SCAN+U (U = 2.5 eV on Fe) finite displacements for the vibrations and the Born charges, by forces and Berry phases, and PBEsol+U (U = 3.5 eV on Fe) perturbation theory for the electronic permittivity, at 0 K, in its magnetic order and averaged over that order's domains", "program": "dft", "known_error": "In our tests on magnetic insulators, nearly all with a U, PBEsol's electronic permittivity on its own structures was typically 17% above the measured one (17 crystals, whose mean errors ran from 5 to 40%), and in CrN, where it stood in as it does here, both permittivities were about 35% above those of one measured film."}, "notes": ["HSE06, or a U, can also open a gap in a crystal that is really a metal, and an insulator's response then doesn't apply to it.", "The indices and the reflectance, at normal incidence, hold well below the gap and above the vibrations, and the polarisability is by Clausius and Mossotti's relation. A single permittivity is a mean over directions, and the single index and the reflectance follow from the mean electronic permittivity. The principal indices are listed lowest first, and the birefringence is their spread.", "Tensors have x along a and y in the plane of a and b, and a Born tensor is that of the atom at its site's listed position, with a row for each direction of the field. An element's sites are numbered in the structure's order.", "The listed frequencies are harmonic, at Γ and transverse, with each degenerate set given once. Stability away from Γ wasn't calculated.", "The remaining notes are on the crystal's structure and ground state.", "A non-collinear magnetic order, of which none was calculated, may be lower.", "r²SCAN can give a metal moments that are too large, or that the real one lacks, and can choose the wrong order."], "caution": "Some of these results are doubtful; see the notes after them.", "values": {"static_permittivity": 16.6, "electronic_permittivity": 11.7, "ionic_permittivity": 4.98, "refractive_index": 3.42, "principal_refractive_indices": [3.384, 3.431, 3.431], "birefringence": 0.047, "reflectance_below_the_gap": 0.299, "electronic_polarisability_Å3_per_formula_unit": 52.3, "static_permittivity_tensor": [[17.7, 0, 0], [0, 17.7, 0], [0, 0, 14.5]], "electronic_permittivity_tensor": [[11.8, 0, 0], [0, 11.8, 0], [0, 0, 11.5]], "born_charges_e": [{"site": "Cu", "mean": 0.44, "tensor": [[0.32, 0, 0], [0, 0.32, 0], [0, 0, 0.66]]}, {"site": "Fe", "mean": 1.94, "tensor": [[1.61, 0, 0], [0, 1.61, 0], [0, 0, 2.6]]}, {"site": "Sn", "mean": 3.99, "tensor": [[3.67, 0, 0], [0, 5.16, -0.48], [0, -0.16, 3.12]]}, {"site": "S1", "mean": -2.15, "tensor": [[-2.34, 0, 0], [0, -2.34, 0], [0, 0, -1.77]]}, {"site": "S2", "mean": -1.74, "tensor": [[-1.65, -0.27, 0.1], [-0.27, -1.96, -0.06], [-0.02, 0.01, -1.62]]}], "infrared_active_frequencies_cm-1": [72, 76, 95, 114, 161, 180, 215, 228, 243, 244, 296, 304, 327, 357], "permittivity_that_each_adds": [0.09, 0.06, 0.72, 0.0, 0.08, 0.1, 0.05, 2.62, 0.61, 0.23, 0.1, 0.21, 0.09, 0.02], "other_optical_frequencies_cm-1": [68, 79, 109, 196, 207, 214, 250, 260, 269, 294, 313, 356], "highest_polar_longitudinal_frequency_cm-1": 358}, "structure": {"cell": {"a": 7.367, "c": 17.865}, "sites": [["Cu", "6c", 0, 0, 0.3855], ["Fe", "3a", 0, 0, 0], ["Sn", "9d", 0.5, 0, 0.5], ["S", "6c", 0, 0, 0.2515], ["S", "18h", 0.1584, 0.8416, 0.0823]], "relaxed_in": "r²SCAN", "starting_structure": "a calculated one from the Materials Project"}, "ground_state": {"method": "r²SCAN", "program": "dft", "energy_above_hull_meV_per_atom": 6, "magnetic_order": "antiferromagnetic"}, "notes_on_the_results": {"notes": ["In r²SCAN the gap is under 0.3 eV, so the crystal was relaxed again in r²SCAN+U, with a U of 2.5 eV on Fe. These results are for that crystal, and the structure that is given is the one from which it began. The new cell is 0.4% larger, and its gap on the k-mesh is 0.68 eV.", "Perturbation theory here doesn't take r²SCAN with spin, so the electronic permittivity is PBEsol+U's, on the same structure. HSE06 gave no electronic permittivity. The response to a field didn't converge with the k-points of our usual mesh, and no finer one was run. So PBEsol stood in for HSE06, with a U of 3.5 eV on Fe. In our tests PBEsol+U's value was 8 to 34% above HSE06's in seven magnets, and 81% in one with a narrow gap, so it doesn't compare well with another crystal's in HSE06.", "Of the 4.98 that the ions add to the mean permittivity, 2.62 comes from the vibration at 228 cm⁻¹ (kinetic energy 75% S and 22% Sn), 0.72 from that at 95 cm⁻¹ (44% Cu, 43% Sn and 11% S) and 0.61 from that at 243 cm⁻¹ (69% S and 23% Sn). The polar vibrations' mean frequency, weighted by what each adds and taken over inverse squares, is 171 cm⁻¹. That leaves out those under 76 cm⁻¹, which together add only 0.09.", "The lowest optical vibration's kinetic energy is 86% Sn and 14% S, and the highest one's 94% S.", "The crystal has no gap in r²SCAN, and a separate run found one of 1.15 eV in HSE06. That gap is without spin–orbit coupling, which could narrow or close it.", "With so narrow a gap the electronic permittivity can be far off.", "The structure's symmetry forbids piezoelectricity.", "A comparison in PBEsol, with a U of 3.5 eV on Fe, on the crystal relaxed again, gave no result. One of its runs stopped before its end. That relaxation, and any run in PBEsol with phonons or Berry phases, count in this record's times, but not in its values.", "The remaining notes are on the crystal's structure and ground state.", "In its magnetic order, a distortion shifts atoms by up to 0.02 Å, which is averaged out in the structure that is given.", "The ground state's bands, in r²SCAN, touch or overlap only slightly, and that functional can close a real gap."]}, "run_times": {"this_property": ["r²SCAN+U single point, 4 runs (28 atoms, spin-polarised): from 12 s (24 k-points) to 42 s (120 k-points) on 16 vCPUs, summing to 1.8 min.", "r²SCAN+U search for the lowest filling of the orbitals (28 atoms, 4 k-points, spin-polarised, light settings): 5.8 min on 4 vCPUs (Intel Xeon).", "r²SCAN+U relaxation (28 atoms, 32 k-points, spin-polarised, 6 steps): 41 s on 16 vCPUs (AMD EPYC).", "r²SCAN+U single point with band energies, 2 runs (28 atoms, 75 k-points, spin-polarised): 78 s (bands at 48 k-points) and 2.0 min (bands at 91 k-points) on 16 vCPUs (Intel Xeon).", "r²SCAN+U finite-difference Γ-point phonons with their ground state (28 atoms, 75 k-points, spin-polarised): 78 min on 16 vCPUs (Intel Xeon).", "r²SCAN+U single point with Berry-phase polarisation, 26 runs (28 atoms, 5×5×5 k-mesh, spin-polarised): 60 s to 10 min each on 16 vCPUs, summing to 2.1 h.", "HSE06 single point (28 atoms, 18 k-points, spin-polarised): 17 min on 16 vCPUs (AMD EPYC).", "HSE06 DFPT permittivity and Born charges with their ground state (28 atoms, 18 k-points, spin-polarised): 76 min on 32 vCPUs (Intel Xeon).", "PBEsol+U single point, 2 runs (28 atoms, 24 k-points, spin-polarised): 41 to 44 s each on 4 vCPUs (Intel Xeon).", "PBEsol+U single point, 3 runs (28 atoms, spin-polarised): from 12 s (75 k-points) to 36 s (120 k-points) on 16 vCPUs, summing to 80 s.", "PBEsol+U search for the lowest filling of the orbitals (28 atoms, 4 k-points, spin-polarised, light settings): 2.9 min on 4 vCPUs (Intel Xeon).", "PBEsol+U single point with band energies, 4 runs (28 atoms, 75 k-points, spin-polarised): from 22 s (bands at 48 k-points) to 92 s (bands at 91 k-points) on 16 vCPUs, summing to 2.9 min.", "PBEsol+U DFPT permittivity and Born charges with their ground state (28 atoms, 75 k-points, 324-point k-mesh for the density and further k-points of its own for the field's response, spin-polarised): 34 min on 32 vCPUs (Intel Xeon).", "PBEsol+U relaxation (28 atoms, 32 k-points, spin-polarised, 6 steps): 14 s on 16 vCPUs (AMD EPYC).", "PBEsol+U DFPT Γ-point phonons, permittivity and Born charges with their ground state, unfinished (28 atoms, 75 k-points, spin-polarised): 3.1 h on 32 vCPUs (Intel Xeon).", "Together these used 221 vCPU-hours."]}}